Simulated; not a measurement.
{"subject": "InAs with B on 3.12% of the In sites (5.6×10²⁰ cm⁻³)", "series": ["Dopants on 3.12% of the In sites of InAs (5.6×10²⁰ cm⁻³)", "B on In in InAs"], "host": {"name": "InAs", "space_group": "F-43m", "conventional_vectors_ang": {"a": [6.082, 0.0, 0.0], "b": [0.0, 6.082, 0.0], "c": [0.0, 0.0, 6.082]}, "about": "Its lattice was relaxed beforehand in our DFT code, with r²SCAN+rVV10.", "conduction_edge_at": "Γ", "valence_edge_at": "Γ"}, "cell": {"about": "One neutral dopant in a periodic cell with the undoped lattice, so the dopants form an ordered array, all of them substitutional, with no pairs, clusters or compensating defects. It doesn't show whether so much can be dissolved, or how much of it would be active in a real sample. In particular, one neutral dopant can't form a negative DX centre by taking another's electron.", "formula": "In31As32B", "nearest_dopants_apart_ang": 12.2, "vectors_ang": [[12.165, 0.0, 0.0], [0.0, 12.165, 0.0], [0.0, 0.0, 12.165]]}, "structure": {"method": "r²SCAN in VASP 6.6.1 (our patched build), on a k-mesh of 3×3×3, through Γ, with our own optimiser. PBEsol first relaxed 6 starts with no symmetry in a cell of 64 atoms: the dopant on its site, with its neighbours moved out or in, with a bond broken in either of two ways, and shaken. r²SCAN then relaxed the lowest few there, each with the symmetry that it nearly had, and the best once more with no symmetry and a bond stretched. A form with less symmetry is taken only if it's lower by about 0.03 eV. In r²SCAN, a dopant whose valence differs from the replaced atom's began with a moment, and unless one is given lost it, or was lower without it. A hybrid's own relaxation, which wasn't run, might trap a carrier that this leaves free.", "site": "In site, beside 4 As", "point_group": "-43m", "keeps_the_site's_symmetry": true, "dopant's_move_ang": 0.0, "bonds_ang": ["As 2.188", "As 2.188", "As 2.188", "As 2.188"], "the_replaced_atom's_bonds_ang": ["As 2.634", "As 2.634", "As 2.634", "As 2.634"], "atoms_near_the_dopant_ang": ["B 0.000 0.000 0.000", "As 1.263 1.263 1.263", "As 1.263 -1.263 -1.263", "As -1.263 1.263 -1.263", "As -1.263 -1.263 1.263", "In -0.012 2.947 2.947", "In 0.012 2.947 -2.947", "In 0.012 -2.947 2.947", "In -0.012 -2.947 -2.947", "In 2.947 -0.012 2.947", "In 2.947 0.012 -2.947", "In 2.947 2.947 -0.012", "In 2.947 -2.947 0.012", "In -2.947 0.012 2.947", "In -2.947 -0.012 -2.947", "In -2.947 2.947 0.012", "In -2.947 -2.947 -0.012"]}, "lattice_strain": {"method": "r²SCAN in VASP 6.6.1 (our patched build): the doped cell's stress, less the undoped cell's and corrected for the plane waves' cutoff and the forces left on its atoms, over the host's stiffness. This is the strain that would free the cell, to first order, averaged over the dopant's orientations. It includes the free carriers' own effect. The bands below are at the undoped lattice, and the gap's further change is the undoped host's under this strain, in r²SCAN.", "known_error": "Against measured lattices, for 17 dopants in Si, Ge, diamond, GaAs, GaSb and two oxides, the median error in the strain over the dopants' density was 0.25 Å³, or 9%, with every sign right, which passed our check. In those oxides, Nb's in SrTiO₃ was 1% too large, and Sn's in In₂O₃ 37% too small. It has no layered host.", "mean_linear_strain_percent": -0.66, "linear_strain_over_the_dopants'_density_ang3": -11.88, "gap's_further_change_eV": 0.109}, "bands": {"method": "Each method is a self-consistent run in VASP 6.6.1 (our patched build) on the structure above, with a Gaussian smearing of 0.08 eV and no spin–orbit coupling. Our own script unfolds its orbitals by projecting them on the host's Bloch states. A doped cell's band edge is where most of the weight of the host's edge state has gone, so the dopant's own states may lie in the gap beyond it. Where the dopant splits degenerate states, an edge or valley is the mean of those that fold onto one k-point of the cell. Changes are from the same cell with no dopant, and an edge's own shift is against the mean potential at the cores of the host's atoms beyond the dopant's neighbours. A share on an atom is that of the weight within all the atoms' spheres. Carriers count as free where over half of their orbital (or 35%, if that gives a whole number of them) lies on the host's few states nearest the edge, or nearly all on its nearest dozen, and the edge itself holds some. Two filled orbitals that share one such state evenly count as one. The plane waves reach 330 eV, with the PAW files As_GW, B_GW and In_d_GW. The array folds host states near the conduction edge onto each other, and the dopant's self-consistent potential mixes them. The scattering potential is the root-mean-square matrix element between those that first become nearly level, about 1.27 eV from the edge and 0.90 Å⁻¹ apart, times the cell's volume. Where a second band is nearly level at the same wavevector, the mean includes the element with it too, which may be zero by symmetry. In the Born approximation the rate of scattering between them goes as its square. It isn't a mobility, and says nothing of scattering between other states. It's left out where the dopant mixes them strongly with further levels.", "known_error": "For 11 isovalent dopants in tetrahedral hosts and In₂O₃, HSE06's change of gap, with the lattice free, always had the measured sign, and a median error of 0.02 eV, or 18% (15 to 34% in the meta-GGAs). It missed our check on the differences between one host's dopants. In our tests on F in ZnO and Al in Si, a cutoff of 620 eV with finer grids moved the meta-GGAs' change of gap, Fermi level and mass by at most 1%. For Al in 54 atoms of Si, a finer k-mesh moved HSE06's by 3%, 1% and under 1%. The array's shape matters. For 147 dopants in two shapes of cell, scaled to one concentration, r²SCAN's change of gap differed by a median of 0.012 eV (28% of it), and for one in ten by over 0.04 eV, or more than its own size. ", "HSE06, a screened hybrid": {"k_mesh": "2×2×2, shifted off Γ", "spin": "It was run without spin.", "outcome": "It gives no free carriers.", "undoped_gap_eV": 0.381, "gap_change_eV": -0.116, "conduction_edge": {"shift_eV": -0.118, "weight_kept_percent": 95, "on_the_dopant_percent": 2.2}, "valence_edge": {"shift_eV": -0.002, "weight_kept_percent": 96, "on_the_dopant_percent": 0.3}, "gap_between_the_cell's_filled_and_empty_bands_at_the_k_points_run_eV": 0.264, "conduction_band_at_the_level_that_one_electron_for_each_dopant_would_reach": {"slope_over_the_undoped_band's": 0.95, "at_each_pair_of_k_points": [0.94, 0.94, 0.94, 0.96], "with_only_the_seven_nearest_put_down_to_the_array": 0.94, "with_the_array's_own_slowing": 0.93, "weight_kept_percent": 79, "on_the_dopant_percent": 1.9, "mostly_in_its_shell": "p", "on_the_replaced_atom_when_undoped_percent": 1.9}, "scattering_potential_for_electrons_eV_ang3": 230.0}, "r²SCAN, a meta-GGA": {"k_mesh": "6×6×6, shifted off Γ", "spin": "It was run without spin.", "outcome": "It gives no free carriers.", "gap_change_eV": -0.114, "conduction_edge": {"shift_eV": -0.12, "weight_kept_percent": 94, "on_the_dopant_percent": 2.2}, "valence_edge": {"shift_eV": -0.006, "weight_kept_percent": 95, "on_the_dopant_percent": 0.3}, "conduction_band_at_the_level_that_one_electron_for_each_dopant_would_reach": {"slope_over_the_undoped_band's": 0.94, "at_each_pair_of_k_points": [0.93, 0.92, 0.92, 0.96], "with_only_the_seven_nearest_put_down_to_the_array": 0.93, "with_the_array's_own_slowing": 0.92, "weight_kept_percent": 75, "on_the_dopant_percent": 1.9, "mostly_in_its_shell": "p", "on_the_replaced_atom_when_undoped_percent": 2.0}, "scattering_potential_for_electrons_eV_ang3": 230.0}, "TASK, a meta-GGA made for band gaps": {"k_mesh": "6×6×6, shifted off Γ", "spin": "It was run without spin.", "outcome": "It gives no free carriers.", "gap_change_eV": -0.151, "conduction_edge": {"shift_eV": -0.152, "weight_kept_percent": 93, "on_the_dopant_percent": 2.8}, "valence_edge": {"shift_eV": -0.001, "weight_kept_percent": 96, "on_the_dopant_percent": 0.3}, "conduction_band_at_the_level_that_one_electron_for_each_dopant_would_reach": {"slope_over_the_undoped_band's": 0.94, "at_each_pair_of_k_points": [0.93, 0.92, 0.92, 0.98], "with_only_the_seven_nearest_put_down_to_the_array": 0.94, "with_the_array's_own_slowing": 0.93, "weight_kept_percent": 80, "on_the_dopant_percent": 2.1, "mostly_in_its_shell": "p", "on_the_replaced_atom_when_undoped_percent": 1.8}, "scattering_potential_for_electrons_eV_ang3": 260.0}, "LAK, a meta-GGA made for gaps and bonding": {"k_mesh": "6×6×6, shifted off Γ", "spin": "It was run without spin.", "outcome": "It gives no free carriers.", "gap_change_eV": -0.144, "conduction_edge": {"shift_eV": -0.143, "weight_kept_percent": 92, "on_the_dopant_percent": 2.5}, "valence_edge": {"shift_eV": 0.001, "weight_kept_percent": 96, "on_the_dopant_percent": 0.3}, "conduction_band_at_the_level_that_one_electron_for_each_dopant_would_reach": {"slope_over_the_undoped_band's": 0.93, "at_each_pair_of_k_points": [0.92, 0.91, 0.91, 0.96], "with_only_the_seven_nearest_put_down_to_the_array": 0.92, "with_the_array's_own_slowing": 0.9, "weight_kept_percent": 73, "on_the_dopant_percent": 2.1, "mostly_in_its_shell": "p", "on_the_replaced_atom_when_undoped_percent": 1.9}, "scattering_potential_for_electrons_eV_ang3": 260.0}}, "run_times": ["PBEsol relaxation of a doped cell in VASP, 6 runs (64 atoms): 360 to 695 s each on 8 vCPUs (AMD EPYC, Intel Xeon).", "r²SCAN relaxation of a doped cell in VASP (64 atoms): 609 s on 16 vCPUs (Intel Xeon).", "r²SCAN relaxation of a doped cell in VASP (64 atoms): 2,342 s on 32 vCPUs (AMD EPYC).", "r²SCAN stress of the doped cell in VASP (64 atoms): 1,116 s on 32 vCPUs (AMD EPYC).", "r²SCAN stress of the undoped cell in VASP (64 atoms): 1,193 s on 32 vCPUs (AMD EPYC).", "r²SCAN bands of the doped cell in VASP (64 atoms): 857 s on 32 vCPUs (Intel Xeon).", "r²SCAN bands of the undoped cell in VASP (64 atoms): 890 s on 32 vCPUs (AMD EPYC).", "TASK bands of the doped cell in VASP (64 atoms): 1,397 s on 32 vCPUs (AMD EPYC).", "TASK bands of the undoped cell in VASP (64 atoms): 1,438 s on 32 vCPUs (AMD EPYC).", "LAK bands of the doped cell in VASP (64 atoms): 934 s on 32 vCPUs (Intel Xeon).", "LAK bands of the undoped cell in VASP (64 atoms): 1,113 s on 32 vCPUs (AMD EPYC).", "HSE06 bands of the doped cell in VASP (64 atoms): 4,673 s on 32 vCPUs (Intel Xeon).", "HSE06 bands of the undoped cell in VASP (64 atoms): 6,549 s on 32 vCPUs (AMD EPYC)."]}